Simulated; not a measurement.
{"series": "Crystals in I4_1/amd with 4 Si and 2 X in the primitive cell: Hall coefficients", "what_changes": "the element X, and at times its site or the structure's type", "about": "These values are gathered from the members' own records, and the series may have further members that aren't given here. A pair of members is compared in the methods that have both. The methods disagree on it if two put it in opposite orders, each by more than any stated margin, and it's otherwise too close to tell if one is within that margin. Signs are counted likewise. A percentage is null where the mean size is within the margin. Agreement between methods doesn't show that they're right.", "quantities": [{"quantity": "the mean weak-field Hall coefficient at 295 K, for equal mean free paths, in 1e-10 m³/C", "methods_and_checks": ["Plane-wave PAW DFT, on perfect crystals at zero pressure, some of which may really be disordered, or stable only at another pressure or temperature. The main method is r²SCAN. Every method takes the main one's 0 K lattice. The transport is semiclassical, and the scattering isn't calculated: all states are assumed to have equal paths. The mean is a third of the Hall tensor's trace, and is negative for electrons. Our Hall coefficients missed their lab check, which was fixed beforehand for equal paths. In 15 nonmagnetic compounds at room temperature, two of them silicides and none an aluminide, the main method's differed from the measured ones by a median 59%, with one sign wrong, and 5 of 14 elements' signs were wrong too. For equal times the compounds' differed by 57%, with no sign wrong. With the phonons' own scattering they differed by 39%, with no sign wrong, in the 14 that gave a value. Most of the measurements are of films or were read off figures, and three doubtful ones were left out. Other studies of three of our worst misses, which we looked for only afterwards, differ from those used by up to tenfold and lie nearer to ours, so these figures may overstate our errors up to twofold."], "members": [{"member": "CaSi2 (I4_1/amd)", "note": "In r²SCAN its bands' parts of the mean Hall coefficient for equal paths nearly cancel, so unequal scattering could change even its sign.", "r²SCAN": 1.24, "PBEsol": 0.986, "LAK": 1.48, "HSE06": 1.31}, {"member": "SrSi2 (I4_1/amd)", "note": "For a field along at least one axis, the Hall coefficient's sign depends on the scattering. In r²SCAN its bands' parts of the mean Hall coefficient for equal paths nearly cancel, so unequal scattering could change even its sign.", "r²SCAN": 0.877, "PBEsol": 0.391, "LAK": 1.44, "HSE06": 1.08, "r²SCAN with spin–orbit coupling": 0.882}, {"member": "YSi2 (I4_1/amd)", "note": "In HSE06 the program warned of a possible lower state, with a gap or unpaired spins, though true metals can get that warning too. None was searched for.", "r²SCAN": -2.1, "PBEsol": -2.98, "LAK": -1.1, "HSE06": -2.04, "r²SCAN with spin–orbit coupling": -2.1}, {"member": "LaSi2 (I4_1/amd)", "note": "In HSE06 the program warned of a possible lower state, with a gap or unpaired spins, though true metals can get that warning too. None was searched for.", "r²SCAN": -1.38, "PBEsol": -1.42, "LAK": -0.959, "HSE06": -0.869, "r²SCAN with spin–orbit coupling": -1.36}], "agreement": {"margin": 0.05, "all methods": {"on_each_member's_sign": {"agree": 4, "disagree": 0}, "on_each_pair's_order": {"agree": 5, "disagree": 0, "too_close_to_tell": 1}}, "PBEsol against r²SCAN": {"on_each_member's_sign": {"agree": 4, "disagree": 0}, "on_each_pair's_order": {"agree": 6, "disagree": 0}, "mean_difference": -0.415, "mean_absolute_difference_as_percent_of_the_mean_size": 29.7, "mean_absolute_difference_in_changes_between_members_as_percent_of_their_mean_size": 22.4}, "LAK against r²SCAN": {"on_each_member's_sign": {"agree": 4, "disagree": 0}, "on_each_pair's_order": {"agree": 5, "disagree": 0, "too_close_to_tell": 1}, "mean_difference": 0.556, "mean_absolute_difference_as_percent_of_the_mean_size": 39.7, "mean_absolute_difference_in_changes_between_members_as_percent_of_their_mean_size": 19.7}, "HSE06 against r²SCAN": {"on_each_member's_sign": {"agree": 4, "disagree": 0}, "on_each_pair's_order": {"agree": 6, "disagree": 0}, "mean_difference": 0.211, "mean_absolute_difference_as_percent_of_the_mean_size": 15.1, "mean_absolute_difference_in_changes_between_members_as_percent_of_their_mean_size": 12.1}, "r²SCAN with spin–orbit coupling against r²SCAN": {"on_each_member's_sign": {"agree": 3, "disagree": 0}, "on_each_pair's_order": {"agree": 3, "disagree": 0}, "mean_difference": 0.00833, "mean_absolute_difference_as_percent_of_the_mean_size": 0.6, "mean_absolute_difference_in_changes_between_members_as_percent_of_their_mean_size": 0.7}}}, {"quantity": "the mean weak-field Hall coefficient at 295 K, for equal relaxation times, in 1e-10 m³/C", "methods_and_checks": ["Plane-wave PAW DFT, on perfect crystals at zero pressure, some of which may really be disordered, or stable only at another pressure or temperature. The main method is r²SCAN. Every method takes the main one's 0 K lattice. The transport is semiclassical, and the scattering isn't calculated: all states are assumed to have equal times. The mean is a third of the Hall tensor's trace, and is negative for electrons. Our Hall coefficients missed their lab check, which was fixed beforehand for equal paths. In 15 nonmagnetic compounds at room temperature, two of them silicides and none an aluminide, the main method's differed from the measured ones by a median 59%, with one sign wrong, and 5 of 14 elements' signs were wrong too. For equal times the compounds' differed by 57%, with no sign wrong. With the phonons' own scattering they differed by 39%, with no sign wrong, in the 14 that gave a value. Most of the measurements are of films or were read off figures, and three doubtful ones were left out. Other studies of three of our worst misses, which we looked for only afterwards, differ from those used by up to tenfold and lie nearer to ours, so these figures may overstate our errors up to twofold."], "members": [{"member": "CaSi2 (I4_1/amd)", "note": "In r²SCAN its bands' parts of the mean Hall coefficient for equal paths nearly cancel, so unequal scattering could change even its sign.", "r²SCAN": 2.08, "PBEsol": 1.64, "LAK": 2.45, "HSE06": 2.22}, {"member": "SrSi2 (I4_1/amd)", "note": "For a field along at least one axis, the Hall coefficient's sign depends on the scattering. In r²SCAN its bands' parts of the mean Hall coefficient for equal paths nearly cancel, so unequal scattering could change even its sign.", "r²SCAN": 2.51, "PBEsol": 2.14, "LAK": 2.96, "HSE06": 2.7, "r²SCAN with spin–orbit coupling": 2.49}, {"member": "YSi2 (I4_1/amd)", "note": "In HSE06 the program warned of a possible lower state, with a gap or unpaired spins, though true metals can get that warning too. None was searched for.", "r²SCAN": -1.34, "PBEsol": -1.99, "LAK": -0.571, "HSE06": -1.14, "r²SCAN with spin–orbit coupling": -1.34}, {"member": "LaSi2 (I4_1/amd)", "note": "In HSE06 the program warned of a possible lower state, with a gap or unpaired spins, though true metals can get that warning too. None was searched for.", "r²SCAN": -1.37, "PBEsol": -1.61, "LAK": -0.973, "HSE06": -0.96, "r²SCAN with spin–orbit coupling": -1.35}], "agreement": {"margin": 0.05, "all methods": {"on_each_member's_sign": {"agree": 4, "disagree": 0}, "on_each_pair's_order": {"agree": 5, "disagree": 1}}, "PBEsol against r²SCAN": {"on_each_member's_sign": {"agree": 4, "disagree": 0}, "on_each_pair's_order": {"agree": 5, "disagree": 0, "too_close_to_tell": 1}, "mean_difference": -0.425, "mean_absolute_difference_as_percent_of_the_mean_size": 23.3, "mean_absolute_difference_in_changes_between_members_as_percent_of_their_mean_size": 8.6}, "LAK against r²SCAN": {"on_each_member's_sign": {"agree": 4, "disagree": 0}, "on_each_pair's_order": {"agree": 5, "disagree": 0, "too_close_to_tell": 1}, "mean_difference": 0.497, "mean_absolute_difference_as_percent_of_the_mean_size": 27.2, "mean_absolute_difference_in_changes_between_members_as_percent_of_their_mean_size": 8.3}, "HSE06 against r²SCAN": {"on_each_member's_sign": {"agree": 4, "disagree": 0}, "on_each_pair's_order": {"agree": 5, "disagree": 0, "too_close_to_tell": 1}, "mean_difference": 0.235, "mean_absolute_difference_as_percent_of_the_mean_size": 12.9, "mean_absolute_difference_in_changes_between_members_as_percent_of_their_mean_size": 5.4}, "r²SCAN with spin–orbit coupling against r²SCAN": {"on_each_member's_sign": {"agree": 3, "disagree": 0}, "on_each_pair's_order": {"agree": 2, "disagree": 0, "too_close_to_tell": 1}, "mean_difference": 0.0, "mean_absolute_difference_as_percent_of_the_mean_size": 0.8, "mean_absolute_difference_in_changes_between_members_as_percent_of_their_mean_size": 1.0}}}, {"quantity": "the transverse magnetoresistance at 295 K, in 10 T and for a path of 10 nm, in %", "methods_and_checks": ["Plane-wave PAW DFT, on perfect crystals at zero pressure, some of which may really be disordered, or stable only at another pressure or temperature. The main method is r²SCAN. Every method takes the main one's 0 K lattice. The transport is semiclassical, and the scattering isn't calculated: all states are assumed to have equal paths. It's a mean over three axes at right angles, and has no lab check."], "members": [{"member": "CaSi2 (I4_1/amd)", "r²SCAN": 2.3, "PBEsol": 2.4, "LAK": 2.2, "HSE06": 2.4}, {"member": "SrSi2 (I4_1/amd)", "r²SCAN": 2.4, "PBEsol": 2.5, "LAK": 2.2, "HSE06": 2.4, "r²SCAN with spin–orbit coupling": 2.3}, {"member": "YSi2 (I4_1/amd)", "note": "In HSE06 the program warned of a possible lower state, with a gap or unpaired spins, though true metals can get that warning too. None was searched for.", "r²SCAN": 2.1, "PBEsol": 1.9, "LAK": 2.2, "HSE06": 2.2, "r²SCAN with spin–orbit coupling": 2.0}, {"member": "LaSi2 (I4_1/amd)", "note": "In HSE06 the program warned of a possible lower state, with a gap or unpaired spins, though true metals can get that warning too. None was searched for.", "r²SCAN": 2.1, "PBEsol": 2.3, "LAK": 2.0, "HSE06": 2.0, "r²SCAN with spin–orbit coupling": 2.1}], "agreement": {"margin": 0.01, "all methods": {"on_each_member's_sign": {"agree": 4, "disagree": 0}, "on_each_pair's_order": {"agree": 2, "disagree": 1, "too_close_to_tell": 3}}, "PBEsol against r²SCAN": {"on_each_member's_sign": {"agree": 4, "disagree": 0}, "on_each_pair's_order": {"agree": 5, "disagree": 0, "too_close_to_tell": 1}, "mean_difference": 0.05, "mean_absolute_difference_as_percent_of_the_mean_size": 6.7, "mean_absolute_difference_in_changes_between_members_as_percent_of_their_mean_size": 109.1}, "LAK against r²SCAN": {"on_each_member's_sign": {"agree": 4, "disagree": 0}, "on_each_pair's_order": {"agree": 2, "disagree": 0, "too_close_to_tell": 4}, "mean_difference": -0.075, "mean_absolute_difference_as_percent_of_the_mean_size": 5.6, "mean_absolute_difference_in_changes_between_members_as_percent_of_their_mean_size": 81.8}, "HSE06 against r²SCAN": {"on_each_member's_sign": {"agree": 4, "disagree": 0}, "on_each_pair's_order": {"agree": 4, "disagree": 0, "too_close_to_tell": 2}, "mean_difference": 0.025, "mean_absolute_difference_as_percent_of_the_mean_size": 3.4, "mean_absolute_difference_in_changes_between_members_as_percent_of_their_mean_size": 63.6}, "r²SCAN with spin–orbit coupling against r²SCAN": {"on_each_member's_sign": {"agree": 3, "disagree": 0}, "on_each_pair's_order": {"agree": 2, "disagree": 0, "too_close_to_tell": 1}, "mean_difference": -0.0667, "mean_absolute_difference_as_percent_of_the_mean_size": 3.0, "mean_absolute_difference_in_changes_between_members_as_percent_of_their_mean_size": 33.3}}}]}